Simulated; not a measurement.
{"formula": "EuAu3", "space_group": "Cmcm", "property": "relaxed structure and formation energy", "method": {"name": "r²SCAN", "program": "dft", "known_error": "On alloys and other crystals with few anions or none in our tests, it missed measured formation enthalpies by 0.05 eV per atom and volumes by 1.5% on average. Its competing phases and elements may have used any of our builds. Put on one zero, their energies agreed within 0.13 meV per atom in nine of ten, but about one magnetic run in fifty ended in another state."}, "notes": ["A learned potential took the relaxation's first steps, and DFT finished it. No distortion of lower symmetry was looked for, except any that an order of spins or orbitals brings, so the crystal may be unstable against one.", "The values with spin–orbit coupling rest on a further run, with no atom moved and the spins started along c. All the others leave it out.", "The hull is built from a list of measured and predicted phases of these elements, in the same method. Most of those were relaxed by a learned potential and then loosely by DFT, which in a few left the potential's cell as it was.", "In our tests the cohesive energies of 22 transition metals missed by 0.4 eV per atom on average, and a compound carries its elements' errors in proportion.", "The states at the Fermi level are averaged over about 0.1 eV.", "A label such as Au1 counts that element's sites, in the structure's order.", "The formation energy is relative to distorted bcc Eu (antiferromagnetic in r²SCAN) and fcc Au.", "r²SCAN puts Eu's filled 4f levels too high, which narrows the gap of a compound of divalent Eu or closes it, and its volume can be 5% too small.", "r²SCAN can choose the wrong magnetic order in a metal."], "caution": "Some of these results are doubtful; see the notes after them.", "structure": {"cell": {"a": 4.485, "b": 10.617, "c": 7.39}, "sites": [["Eu", "4c", 0, 0.0779, 0.25], ["Au", "4c", 0, 0.7838, 0.25], ["Au", "8f", 0, 0.3766, 0.0572]], "relaxed_in": "r²SCAN", "before_relaxation": {"source": "a guess, made by putting other elements into another crystal's structure, and relaxing or resizing it with learned potentials", "space_group": "Cmcm", "cell": {"a": 4.482, "b": 10.58, "c": 7.429}, "sites": [["Eu", "4c", 0, 0.0768, 0.25], ["Au", "4c", 0, 0.7825, 0.25], ["Au", "8f", 0, 0.3756, 0.0571]]}}, "values": {"formation_energy_eV_per_atom": -0.678, "energy_above_hull_meV_per_atom": 0, "cohesive_energy_eV_per_atom": 3.79, "band_gap_eV": 0.0, "states_at_fermi_level_per_eV_per_atom": 0.47, "unenhanced_sommerfeld_coefficient_mJ_per_K2_per_mol_of_atoms": 1.1, "density_g_per_cm3": 14.02, "volume_Å3_per_atom": 22.0, "magnetic_order": "antiferromagnetic", "kind_of_order_is_decided_in_this_method": true, "net_moment_μB_per_formula_unit": 0.0, "formation_energy_with_spin_orbit_eV_per_atom": -0.682, "band_gap_with_spin_orbit_eV": 0.0, "states_at_fermi_level_with_spin_orbit_per_eV_per_atom": 0.71, "dimensions_of_bonding": 3, "is_polar": false, "nearest_neighbours_Å": {"Au–Au": 2.75, "Eu–Au": 3.12}, "neighbours": {"Eu": "13 Au at 3.12 to 3.48 Å", "Au1": "6 Au (4 at 2.83 and 2 at 2.84 Å) and 3 Eu (1 at 3.12 and 2 at 3.13 Å)", "Au2": "5 Au at 2.75 to 2.85 Å and 5 Eu (2 at 3.23, 2 at 3.41 and 1 at 3.48 Å)"}, "lowest_mixture_of_other_formulas": [{"formula": "Eu2Au7", "space_group": "Cmcm", "share_of_atoms": 0.75, "formation_energy_eV_per_atom": -0.599, "structure_is_by_analogy": true}, {"formula": "EuAu2", "space_group": "Imma", "share_of_atoms": 0.25, "formation_energy_eV_per_atom": -0.822, "structure_is_from": "the Materials Project"}], "energy_above_that_mixture_meV_per_atom": -23}, "notes_on_the_results": {"notes": ["Another structure of this formula, one built by analogy with a form of SmAu₃, in space group Pmmn, lies 85 meV per atom above the crystal.", "The relaxed crystal is itself among the listed phases, one built by analogy with a form of EuMg₂Au.", "Spin–orbit coupling's change in the states at the Fermi level is so large that it may come from a sharp peak in the density of states, and is then unreliable."]}, "run_times": {"relaxation_and_ground_state": ["The learned potential PET-OMat, first guess at the structure, which DFT may not use (8 atoms): 8 s on 4 vCPUs (AMD EPYC).", "r²SCAN single point, 5 runs (8 atoms, spin-polarised): from 7 s (75 k-points) to 17 s (240 k-points, light settings) on 4 vCPUs (AMD EPYC), summing to 63 s.", "r²SCAN single point, 10 runs (spin-polarised): from 9 s (16 atoms, 120 k-points, light settings) to 56 s (16 atoms, 288 k-points) on 16 vCPUs, summing to 5.0 min.", "r²SCAN relaxation (8 atoms, 240 k-points, spin-polarised, 5 steps): 9 s on 16 vCPUs (AMD EPYC).", "r²SCAN single point with band energies (16 atoms, 288 k-points, bands at 210 k-points, spin-polarised): 2.5 min on 16 vCPUs (Intel Xeon).", "r²SCAN single point with density of states (16 atoms, 60 k-points, 480-point k-mesh for the density of states, spin-polarised): 39 s on 16 vCPUs (Intel Xeon).", "r²SCAN+SOC single point with density of states (16 atoms, 60 k-points, 480-point k-mesh for the density of states): 1.9 min on 16 vCPUs (AMD EPYC).", "Together these used 2.8 vCPU-hours."]}}